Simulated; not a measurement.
{"formula": "AsSeI", "space_group": "P2_1/c", "property": "an insulator's optical gap, which is its quasiparticle gap less the exciton's binding", "method": {"name": "G₀W₀ with the Wannier–Mott model, starting from the crystal as relaxed in r²SCAN+rVV10", "program": "dft", "as_run": ["Optical gap by G₀W₀, with the Wannier–Mott model in place of the Bethe–Salpeter equation, in the DFT code, from r²SCAN's states on its structure from r²SCAN+rVV10. Spin–orbit coupling, phonons and the ions' screening are left out."], "by_quantity": ["optical gap: G₀W₀ and the Wannier–Mott model, for the lowest exciton, which may be dark or indirect; with the binding by the Wannier–Mott model"], "in_general": "The lowest singlet exciton's binding energy is taken off G₀W₀'s gap from r²SCAN, which copper can make 1 eV too low. Spin–orbit coupling, phonons and the ions' screening are left out. The result missed 45 measured optical gaps above 3 eV by 0.4 eV on average, against HSE06's 0.8. It was 0.3 eV too high in d⁰ and f⁰ oxides under 5 eV, probably partly because our basis is incomplete, and averaged 0.3 too low above 5 eV. The DFT code calculates the quasiparticle levels and solves the equation. Our own scripts extrapolate both in k-points and basis, subtract the binding from the gap, and use the Wannier–Mott formula for an exciton that is too wide.", "caveats": ["No parameter was fitted to measurement, but r²SCAN is G₀W₀'s usual start here because it came nearest to measured gaps in tests, which may have included this crystal."]}, "notes": ["Optical gap by G₀W₀, with the Wannier–Mott model in place of the Bethe–Salpeter equation, in the DFT code, from r²SCAN's states on its structure from r²SCAN+rVV10. Spin–orbit coupling, phonons and the ions' screening are left out."], "caution": "Some of these results are doubtful; see the notes after them.", "values": {"optical_gap_by_G₀W₀_and_the_Wannier–Mott_model_in_eV": "2.12 (with the binding by the Wannier–Mott model)", "energy_of_the_lowest_direct_exciton_by_G₀W₀_and_the_Wannier–Mott_model_in_eV": 2.18, "excess_of_the_least_direct_gap_over_the_band_gap_by_G₀W₀_before_the_exciton_in_eV": 0.07, "binding_energy_of_the_exciton_that_the_optical_gap_counts_in_eV": "0.12 (by the Wannier–Mott model)", "band_gap_by_G₀W₀_before_the_exciton_in_eV": 2.24, "is_found_to_have_a_dark_or_weak_lowest_exciton_with_no_bright_line_within_0.4_eV_(counted_as_no_if_its_brightness_isn't_calculated)": false}, "structure": {"cell": {"a": 8.903, "b": 4.097, "c": 13.001, "beta": 130.51}, "sites": [["As", "4e", 0.2207, 0.1269, 0.3616], ["Se", "4e", 0.0882, 0.5458, 0.1853], ["I", "4e", 0.3587, -0.0036, 0.0808]], "relaxed_in": "r²SCAN+rVV10", "starting_structure": "a measured one from the Crystallography Open Database"}, "notes_on_the_results": {"notes": ["Band gap by G₀W₀: 2.24 eV, indirect, from Γ to the zone-boundary point k = (0.5, 0, 0). The least direct gap is 2.30 eV, at the zone-boundary point k = (0.5, 0, 0). Here k is in the reciprocal axes of the conventional cell.", "The exciton is too wide for the equation's k-meshes, so its binding there isn't settled. The Wannier–Mott model stands in, with r²SCAN's masses and an electronic permittivity of 8.80 by perturbation theory. It gives a binding energy of 0.12 eV. The exciton's brightness isn't calculated.", "Optical gap: 2.12 eV, with a numerical error of about 0.08 eV. The binding energy is taken off the band gap, which lies a little under the least direct one.", "Spin–orbit coupling narrows r²SCAN's gap by 0.05 eV, which isn't included."], "on_the_method": {"caveats": ["The exciton is too wide for the equation's k-meshes, so its binding there isn't settled. The Wannier–Mott model stands in, with r²SCAN's masses and an electronic permittivity of 8.80 by perturbation theory. It gives a binding energy of 0.12 eV."], "uncertainty_of_the_calculation": {"optical gap": "0.08 eV"}}}, "run_times": {"this_calculation": ["G₀W₀@r²SCAN quasiparticle energies with their ground state, 4 runs (12 atoms): from 1.7 min (2 k-points, 915 bands, 100 eV screening cutoff) to 39 min (2 k-points, 1,831 bands, 165 eV screening cutoff) on 4 vCPUs (Intel Xeon), summing to 51 min.", "G₀W₀@r²SCAN quasiparticle energies with their ground state, 2 runs (12 atoms): 9.6 min (20 k-points, 915 bands, 100 eV screening cutoff) and 29 min (2 k-points, 3,528 bands, 260 eV screening cutoff) on 16 vCPUs.", "r²SCAN+rVV10 single point with band energies (12 atoms, 30 k-points, bands at 7 k-points): 24 s on 4 vCPUs (Intel Xeon).", "r²SCAN single point, 2 runs (12 atoms): 16 s (30 k-points) and 32 s (108 k-points) on 4 vCPUs (Intel Xeon).", "r²SCAN single point with band energies, 3 runs (12 atoms): from 10 s (108 k-points, bands at 14 k-points) to 31 s (108 k-points, bands at 53 k-points) on 16 vCPUs, summing to 52 s.", "r²SCAN single point with band energies, 3 runs (12 atoms): from 16 s (30 k-points, bands at 22 k-points) to 40 s (108 k-points, bands at 1 k-point) on 4 vCPUs, summing to 74 s.", "r²SCAN DFPT permittivity and Born charges with their ground state (12 atoms, 72 k-points, 144-point k-mesh for the field's response in a reduced basis): 2.8 min on 16 vCPUs (AMD EPYC).", "BSE@r²SCAN singlet and triplet excitons with their ground state and RPA screening, 3 runs (12 atoms, 11 valence and 8 conduction bands, 290 empty bands in the screening, 50 eV screening cutoff): from 27 s (12 k-points) to 7.9 min (56 k-points) on 16 vCPUs (AMD EPYC), summing to 8.9 min.", "r²SCAN+SOC single point with band energies (12 atoms, 30 k-points, with a search for the band edges over many further k-points): 9.8 min on 16 vCPUs (AMD EPYC).", "Together these used 20 vCPU-hours."]}}